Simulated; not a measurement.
{"step": "CH3OH* + O* → CH3O* + OH*", "face": "Ru(10-11)", "about": "Part of a network of reactions for the thermal atomic layer deposition of Ru on itself. The slab was cut from the crystal at rev-vdW-DF2's lattice (a = 2.711, c = 4.276 Å), and is 6.5 Å thick, with its lowest 50% of atoms held. In rev-vdW-DF2 its surface energy is 10% above that of the lowest face that was tried, (0001). In rev-vdW-DF2's tests of this slab with Cl, CO and an adatom, a finer k-mesh than the energies' moved an energy of adsorption by up to 0.02 eV (1.0%), a wider cell (where the site was the same) by 0.008 eV (0.4%), and more held layers by 0.09 eV (4.8%), where the percentages are of those energies' mean size.", "method": "Plane-wave PAW DFT in our DFT code. rev-vdW-DF2 made the structures and vibrations, from starts that learned potentials proposed, and r²SCAN+rVV10, optB88-vdW and RPBE are single points on those structures. optB88-vdW is close kin to rev-vdW-DF2, so their agreement shows little, and RPBE has no dispersion, so it binds large fragments too weakly. A star marks what is adsorbed. Each fragment is alone in its cell on a clean face, where a film that grows is crowded and rough. Energies are electronic, with no zero-point energy unless they say so. The slab is Ru56, with its lowest 28 atoms held, in a cell of 0.93 nm² by 22.5 Å, with a dipole correction. Its k-mesh is 2×2 shifted for structures and 3×3 for energies, which are extrapolated from a Gaussian smearing of 0.2 eV. Each energy had a search for lower electronic states. rev-vdW-DF2's also tested for a magnet, and the other methods have spin only where it found one. Wavenumbers are with the slab held still, so by the reduced mass the stretch of a bond to one of its atoms is too low, by up to about half where that atom is much the lighter. Reactants and products are each at their lowest found, and apart, from runs that aren't among those timed here. Atoms count as bonded within 1.22 times the sum of their covalent radii plus 0.1 Å, and hollows of different stacking aren't told apart.", "search": "The learned potential PET-MAD began 18 scans and 40 guesses with the bonds half made, and refined the lowest, which it also tried at 24 other places. Another learned potential climbed from 32 copies of the lowest tops. DFT tried 4 of the lowest paths, and a lower one may exist. Moves between sites and conformers are taken to be faster than the step. One calculator jumped between all these structures, which is the likely cause of any warning on its trajectory's energy.", "known_errors": ["Against 15 barriers of small molecules on Ru, Rh, Ir and NiAl, derived from measurements (three are those of functionals that match molecular beams, one of them RPBE), the mean absolute error was 0.41 eV (46% of the mean size) in rev-vdW-DF2, 0.50 (55%) in r²SCAN+rVV10, 0.35 (39%) in optB88-vdW and 0.16 (18%) in RPBE. On average rev-vdW-DF2 put the 7 from the gas 0.56 eV (77%) too low, the 5 splittings on the surface 0.29 eV (31%) too low and the 3 recombinations 0.28 eV (22%) too high. In rev-vdW-DF2, 29 differences between them of over 0.2 eV (0.87 on average) were 58% off, and 86% had the right sign. So rev-vdW-DF2 missed our pass mark (0.2 eV and 25%, with differences under 50% off and 85% right in sign). RPBE met it. Trends between faces are barely tested. No measured case had a halogen, a precursor or a large ligand, or was on Mo or a silicide.", "A random 162 steps were searched again on PET-MAD alone, about three times as hard and from another seed. In rev-vdW-DF2 its top was over 0.1 eV lower (about 14% of a typical barrier) in 24, and that much higher in 11. Only 10 of the lower ones were converged saddles that lead to the products, and those were at most 0.5 eV lower.", "As a test of the program alone, VASP made r²SCAN+rVV10 single points on the same structures for 1099 steps of smaller fragments without spin. Its barriers differed from our DFT code's by a mean 0.004 eV (0.6% of their mean size), and by at most 0.03."], "outcome": "The top is a saddle that was converged on DFT's forces, with a negative curvature along its mode. DFT relaxations from its two sides gave the structures before and after it. Those could stop at 0.05 eV/Å, so either may be a shelf and no true minimum.", "top_above_the_reactants_eV": {"rev-vdW-DF2": 0.27, "r²SCAN+rVV10": 0.25, "optB88-vdW": 0.27, "RPBE": 0.51, "range": "0.26 eV, 80% of their mean size (0.02 eV without RPBE)"}, "reaction_energy_eV": {"rev-vdW-DF2": -0.36, "r²SCAN+rVV10": -0.47, "optB88-vdW": -0.34, "RPBE": -0.09, "range": "0.38 eV, 121% of their mean size (0.13 eV without RPBE)", "signs": "agree"}, "rates": {"about": "By transition-state theory, at kT/h over the highest in free energy of the top and the two sides, with no tunnelling, diffusion or count of equivalent paths. Where two fragments meet, a constant is per site, and is to be multiplied by both coverages. The adsorbate's atoms vibrate harmonically on a rigid slab, with imaginary modes and those under 50 cm⁻¹ raised to that, which understates the entropy of what is loosely bound.", "°C": [200, 300, 400], "forward": {"rev-vdW-DF2_zero_point_change_to_the_top_eV": -0.13, "rev-vdW-DF2_prefactor_over_the_top_at_300_°C_per_s": "7.5e+11", "log10_rate_constant_per_s": {"rev-vdW-DF2": [10.4, 10.6, 10.8], "r²SCAN+rVV10": [10.6, 10.8, 11.0], "optB88-vdW": [10.3, 10.6, 10.8], "RPBE": [7.8, 8.5, 9.0], "range": [2.8, 2.3, 2.0], "range_without_RPBE": [0.3, 0.2, 0.2]}}, "backward": {"rev-vdW-DF2_zero_point_change_to_the_top_eV": -0.1, "rev-vdW-DF2_prefactor_over_the_top_at_300_°C_per_s": "3.1e+12", "log10_rate_constant_per_s": {"rev-vdW-DF2": [6.9, 7.8, 8.5], "r²SCAN+rVV10": [6.0, 7.1, 7.9], "optB88-vdW": [7.0, 8.0, 8.6], "RPBE": [7.2, 8.1, 8.8], "range": [1.2, 1.0, 0.9], "range_without_RPBE": [1.0, 0.9, 0.7]}}}, "in_rev-vdW-DF2": {"apart": {"CH3OH*": "O to 1 Ru", "O*": "O to 3 Ru", "CH3O*": "O to 3 Ru", "OH*": "O to 3 Ru"}, "along_the_path": {"before": {"eV_against_the_top_on_the_structures_mesh": -0.13, "parting_O5–H6_Å": 1.0, "forming_H6–O7_Å": 1.75, "bonded": "O to 2 Ru; O to 3 Ru"}, "top": {"eV_against_the_top_on_the_structures_mesh": 0.0, "parting_O5–H6_Å": 1.21, "forming_H6–O7_Å": 1.23, "bonded": "O to 2 Ru; O to 3 Ru"}, "after": {"eV_against_the_top_on_the_structures_mesh": -0.16, "parting_O5–H6_Å": 1.75, "forming_H6–O7_Å": 1.0, "bonded": "O to 2 Ru (×2)"}}, "at_the_top": {"bonds_to_the_slab_Å": {"O5–Ru(s)": [2.21, 2.22], "O7–Ru(s)": [2.06, 2.07, 2.29]}, "own_bonds_Å": {"C1–H2": 1.1, "C1–H3": 1.1, "C1–H4": 1.1, "C1–O5": 1.45, "O5–H6": 1.21, "H6–O7": 1.23}, "bader_charge_e": -0.91, "bader_charges_e": {"C1": 0.45, "H2": 0.03, "H3": 0.04, "H4": 0.03, "O5": -1.07, "H6": 0.61, "O7": -1.0}, "work_function_eV": {"clean": 5.2, "with_it": 4.5}, "d_band_centre_of_the_bonded_atoms_when_clean_eV": -1.38, "largest_move_of_a_slab_atom_Å": 0.07, "wavenumbers_cm-1": "916i 92 130 148 201 264 307 309 450 605 979 1128 1138 1153 1412 1428 1434 1468 2934 3018 3027", "structure_Å": "C1 0.00 0.00 3.00; H2 0.32 0.90 3.54; H3 -1.09 0.01 2.86; H4 0.31 -0.90 3.54; O5 0.62 -0.01 1.69; H6 1.83 -0.01 1.68; O7 2.98 -0.01 1.23; Ru(s) 0.06 1.37 0.06; Ru(s) 0.06 -1.39 0.05; Ru(s) 2.74 1.39 -0.28; Ru(s) 2.74 -1.40 -0.28; Ru(s) 4.95 -0.01 0.06"}}, "run_times": ["a search for a fragment's poses with the learned potential PET-MAD (62 atoms): 132 s on 16 vCPUs (AMD EPYC).", "a search for a step's saddles with the learned potential PET-MAD (63 atoms): 1,528 s on 16 vCPUs (Intel Xeon).", "rev-vdW-DF2 search for a saddle and its ends in our DFT code, with the learned potential PET-MAD choosing the steps, 2 runs (63 atoms): 348 to 639 s each on 16 vCPUs (AMD EPYC, Intel Xeon).", "rev-vdW-DF2 relaxation of a slab in our DFT code (56 atoms): 27 s on 16 vCPUs (AMD EPYC).", "rev-vdW-DF2 single point on a slab in our DFT code, with a search for lower electronic states, 3 runs (56 to 63 atoms): 19 to 680 s each on 16 vCPUs (AMD EPYC, Intel Xeon).", "r²SCAN+rVV10 single point on a slab in our DFT code, with a search for lower electronic states, 2 runs (56 to 63 atoms): 134 to 351 s each on 16 vCPUs (AMD EPYC, Intel Xeon).", "optB88-vdW single point on a slab in our DFT code, with a search for lower electronic states, 2 runs (56 to 63 atoms): 45 to 66 s each on 16 vCPUs (AMD EPYC, Intel Xeon).", "RPBE single point on a slab in our DFT code, with a search for lower electronic states, 2 runs (56 to 63 atoms): 59 to 65 s each on 16 vCPUs (Intel Xeon).", "searches for saddles and their ends with a learned potential, and not DFT (63 atoms): 19 s on one shared H100.", "rev-vdW-DF2 force constants of an adsorbate by finite differences in our DFT code, 2 runs (63 atoms): 258 to 420 s each on 16 vCPUs (AMD EPYC, Intel Xeon)."]}